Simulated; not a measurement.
{"formula": "Mo2(PO4)3", "space_group": "P1", "property": "surface energy and band edges", "of": {"face": "(0 0 1)", "terminations": ["O, with MoO (out of MoO2) at 0.16 Å, MoO2 at 1.24 Å, O at 1.38 Å and O at 2.20 Å beneath it as cut", "O (out of MoO2), with 2 O at 1.20 Å beneath it as cut"]}, "method": {"name": "r²SCAN+U (U = 2.7 eV on Mo) on a slab", "program": "dft"}, "notes": ["The cut isn't flat, but goes round some atoms.", "The cut breaks 6.2 Mo–O (1.96 to 2.05 Å) and 3.1 P–O (1.52 to 1.56 Å) bonds per nm², for the two new faces together.", "The slab's two sides differ, so its energy and stress are their means, and any pair of numbers is in the order of the terminations.", "With a U, the d or f electrons at a face may have several states, and no other was sought.", "The slab is bare and stoichiometric. A learned potential (PET-OMat) chose its cut.", "The remaining notes are on the crystal's structure and ground state.", "The gap in r²SCAN+U may be too narrow, but a U on Mo or W can also open a gap in a crystal that is really a metal.", "r²SCAN+U can choose the wrong magnetic order, or give one to a crystal that really has none."], "caution": "Some of these results are doubtful; see the notes after them.", "values": {"mean_surface_energy_J_per_m2": null, "ionisation_energy_eV": null, "electron_affinity_eV": null}, "structure": {"cell": {"a": 8.566, "b": 8.608, "c": 8.887, "alpha": 61.16, "beta": 61.39, "gamma": 60.29}, "sites": [["Mo", "1a", 0, 0, 0], ["Mo", "1a", 0.2108, 0.2272, 0.3598], ["Mo", "1a", 0.4933, 0.5018, 0.511], ["Mo", "1a", 0.7141, 0.7217, 0.8646], ["P", "1a", 0.1071, 0.8238, 0.6909], ["P", "1a", 0.3167, 0.6134, 0.1857], ["P", "1a", 0.3946, 0.1084, 0.6813], ["P", "1a", 0.5965, 0.9047, 0.1779], ["P", "1a", 0.8246, 0.3932, 0.6821], ["P", "1a", 0.8816, 0.333, 0.1868], ["O", "1a", 0.0658, 0.2671, 0.2317], ["O", "1a", 0.1008, 0.8249, 0.8664], ["O", "1a", 0.1491, 0.8011, 0.1641], ["O", "1a", 0.1544, 0.9913, 0.5298], ["O", "1a", 0.2117, 0.0809, 0.842], ["O", "1a", 0.259, 0.6379, 0.6645], ["O", "1a", 0.2749, 0.4555, 0.1928], ["O", "1a", 0.3429, 0.5609, 0.3638], ["O", "1a", 0.3491, 0.1741, 0.5051], ["O", "1a", 0.4264, 0.2622, 0.6858], ["O", "1a", 0.4442, 0.0918, 0.2044], ["O", "1a", 0.495, 0.6312, 0.0267], ["O", "1a", 0.5551, 0.9222, 0.6917], ["O", "1a", 0.5727, 0.7371, 0.3433], ["O", "1a", 0.6014, 0.8957, 0.0085], ["O", "1a", 0.6373, 0.445, 0.6613], ["O", "1a", 0.7177, 0.3412, 0.3623], ["O", "1a", 0.7875, 0.922, 0.1405], ["O", "1a", 0.82, 0.5372, 0.7383], ["O", "1a", 0.8631, 0.1971, 0.8248], ["O", "1a", 0.8708, 0.5209, 0.0385], ["O", "1a", 0.9035, 0.1796, 0.1309], ["O", "1a", 0.9164, 0.8332, 0.7071], ["O", "1a", 0.9839, 0.3867, 0.5011]], "relaxed_in": "r²SCAN+U (U = 2.7 eV on Mo)", "starting_structure": "a calculated one from the Materials Project", "slab": {"atoms": 102, "thickness_A": 22.2, "surface_cell": {"a": 8.61, "b": 8.63, "gamma": 120.4}}}, "ground_state": {"method": "r²SCAN+U", "program": "dft", "energy_above_hull_meV_per_atom": 17, "magnetic_order": "ferrimagnetic", "kind_of_order_is_decided_in_this_method": false}, "notes_on_the_results": {"notes": ["Those differ slightly, which adds to the error of any difference between the runs, and can by itself fail a check.", "As cut, the slab has an electric field inside, from a polar cut or from charge that passes between its sides, and it wasn't relaxed. Another termination of this face needn't have one. Such a field tilts a slab's levels, and makes its energy depend on its thickness. So its figures are unreliable, and none is given as a value.", "The remaining notes are on the crystal's structure and ground state.", "The crystal's relaxation began in space group C2 with 34 atoms in the primitive cell, and didn't keep that symmetry.", "Another structure of this formula, one from the Materials Project in space group P2_1/c, lies 17 meV per atom below the crystal.", "The magnetic order is undecided, since the lowest states are too close to rank with confidence.", "The gap depends on the order: in r²SCAN+U and on the same k-points, another state, with opposed spins and no net moment, has a gap that is 0.07 eV wider."], "on_the_method": {"known_error": "None applies, since it gives no value."}}, "run_times": {"this_property": ["The learned potential PET-OMat, first guess at the structure, which DFT may not use (34 atoms): 22 s on 4 vCPUs (AMD EPYC).", "The learned potential PET-OMat, screening and relaxations of candidate slabs, 5 runs: from 2.3 min (at most 96 atoms, 1 face) to 14 min (at most 200 atoms, 8 faces) on 16 vCPUs, summing to 35 min.", "r²SCAN+U single point, 29 runs (spin-polarised): from 27 s (34 atoms, 36 k-points) to 28 min (102 atoms, 49 k-points, cell with vacuum) on 16 vCPUs (AMD EPYC), summing to 4.2 h.", "r²SCAN+U relaxation in a fixed cell, 12 runs (spin-polarised): from 78 s (34 atoms, 36 k-points, 8 steps) to 30 min (102 atoms, 25 k-points, cell with vacuum, 12 steps) on 16 vCPUs (AMD EPYC), summing to 77 min.", "r²SCAN+U relaxation in a fixed cell, 2 runs (68 atoms, 4 k-points, spin-polarised, cell with vacuum): 31 min (18 steps) and 42 min (25 steps) on 16 vCPUs (AMD EPYC).", "r²SCAN+U single point with band energies, 2 runs (spin-polarised): 38 s (34 atoms, 3×3×3 k-mesh, bands at 1 k-point) and 6.5 min (102 atoms, 16 k-points, bands at 20 k-points, cell with vacuum) on 16 vCPUs (AMD EPYC).", "HSE06 single point with band energies, 2 runs (34 atoms, 3×3×3 k-mesh, bands at 5 k-points, spin-polarised): 2.0 to 2.1 min each on 32 vCPUs (AMD EPYC).", "PBEsol+U single point, 2 runs (34 atoms, 8 k-points, spin-polarised): 28 to 29 s each on 4 vCPUs (AMD EPYC).", "PBEsol+U search for the lowest filling of the orbitals (34 atoms, 8 k-points, spin-polarised, light settings): 3.1 min on 4 vCPUs (AMD EPYC).", "Together these used 120 vCPU-hours.", "These runs were for 6 cuts of its faces together."]}}